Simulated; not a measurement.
{"formula": "Rb2NbOF5", "space_group": "I4mm", "property": "band gap", "method": {"name": "HSE06, without phonons or spin–orbit coupling, but for the values that name the coupling", "program": "dft"}, "notes": ["HSE06's band edges were sought on its k-mesh, at points where the ground state's bands lie at or near their edges, and where its own levels pointed to a narrower gap. So a place that symmetry doesn't fix is usually taken from those bands, and is only rough.", "Coordinates of k are in the reciprocal axes of the conventional cell."], "values": {"band_gap_eV": 6.47, "gap_type": "indirect", "valence_top_at": "near k = (0.25, 0.25, 0)", "conduction_bottom_at": "Γ", "least_direct_gap_eV": 6.5, "least_direct_gap_at": "near k = (0.1, 0.1, 0)", "band_gap_with_spin_orbit_eV": 6.46}, "structure": {"cell": {"a": 5.991, "c": 9.407}, "sites": [["Rb", "4b", 0, 0.5, 0], ["Nb", "2a", 0, 0, 0.2525], ["O", "2a", 0, 0, 0.4395], ["F", "2a", 0, 0, 0.0301], ["F", "8c", 0.2286, 0.2286, 0.2292]], "relaxed_in": "r²SCAN", "starting_structure": "a calculated one from the Alexandria database"}, "ground_state": {"method": "r²SCAN", "program": "dft", "energy_above_hull_meV_per_atom": 30, "band_gap_eV": 5.06, "magnetic_order": "none"}, "notes_on_the_results": {"notes": ["The gap with spin–orbit coupling is HSE06's, less the 0.01 eV that the coupling takes from the gap in r²SCAN on this structure."], "on_the_method": {"known_error": "In our tests on 35 oxides of early transition metals to which it gave over 4 eV, HSE06's gap was always wider than the measured one, mostly an edge of absorption, by 1.0 eV on average."}}, "run_times": {"this_property": ["HSE06 single point with band energies (9 atoms, 32 k-points, bands at 4 k-points): 26 s on 16 vCPUs (Intel Xeon).", "r²SCAN+SOC single point with band energies (9 atoms, 75 k-points, with a search for the band edges over many further k-points): 19 s on 16 vCPUs (Intel Xeon).", "Together these used 12 vCPU-minutes.", "Of these, the runs added for a study of the band edges with spin–orbit coupling (methods run: r²SCAN+SOC) used 5.1 vCPU-minutes.", "A calculation may also rest on runs that weren't added for it."]}}